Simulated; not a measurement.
{"material": "amorphous Ge₂₀Sb₁₅Te₃₇Se₂₈", "nominal_atomic_percent": {"Ge": 20.0, "Sb": 15.0, "Se": 28.0, "Te": 37.0}, "how_its_cells_were_made": "A learned potential (a NEP) cooled 6 melts of about 100 atoms (starting temperature 1200 K) at 0.7 K/ps, under 0.3 GPa, and another, PET-MAD, annealed them. VASP, in r²SCAN+rVV10 without spin, then relaxed each glass's atoms and volume at 0 K. The melts were cooled under a load, which was chosen to bring six trial glasses near their measured densities. So fast a quench leaves more disorder than a real glass has, and the composition may really crystallise or unmix.", "cell": "Number 6 of 6. One cell's values scatter about the glass's.", "atoms_in_the_cell": {"Ge": 20, "Sb": 16, "Se": 28, "Te": 38}, "structure": {"method": "A learned potential's quench, last relaxed in r²SCAN+rVV10 by our DFT code.", "cubic_cell_side_angstrom": 14.95, "positions_angstrom": {"Ge": [[14.38, 13.91, 4.18], [13.19, 11.54, 7.19], [5.97, 4.24, 1.84], [0.51, 6.38, 10.94], [4.19, 2.9, 5.45], [0.16, 12.47, 10.3], [9.23, 11.27, 7.33], [8.79, 10.96, 1.01], [1.24, 0.01, 12.25], [6.9, 4.41, 11.5], [5.03, 6.01, 13.96], [5.86, 14.71, 5.49], [8.16, 12.35, 3.96], [6.44, 5.55, 5.71], [8.23, 3.82, 2.94], [2.36, 6.21, 3.63], [5.47, 11.73, 8.2], [10.49, 10.01, 12.89], [10.97, 8.53, 1.45], [12.95, 7.55, 13.53]], "Sb": [[14.13, 5.09, 1.27], [9.18, 1.04, 13.86], [5.48, 0.45, 11.66], [11.38, 8.47, 5.36], [1.97, 12.67, 1.85], [7.54, 11.72, 12.04], [9.73, 3.44, 9.79], [0.39, 5.55, 7.69], [8.54, 7.1, 8.6], [4.87, 10.37, 4.4], [12.56, 1.41, 12.07], [0.32, 2.78, 4.04], [11.89, 4.12, 5.32], [1.09, 9.63, 12.71], [3.41, 0.4, 8.38], [11.68, 1.81, 1.53]], "Se": [[13.68, 9.46, 6.16], [7.94, 7.34, 6.08], [7.11, 5.54, 0.07], [12.19, 8.86, 11.7], [5.16, 6.0, 11.6], [14.4, 5.33, 3.89], [10.12, 12.06, 11.77], [2.3, 7.44, 12.03], [13.04, 11.6, 9.58], [13.8, 5.56, 12.51], [8.18, 14.33, 5.25], [5.82, 1.12, 7.41], [2.71, 3.75, 3.44], [10.05, 12.39, 2.66], [5.23, 9.4, 7.89], [3.7, 1.95, 10.4], [14.53, 7.62, 9.15], [7.96, 10.5, 5.45], [8.82, 8.7, 2.27], [12.74, 8.3, 2.98], [0.74, 14.76, 9.87], [7.54, 3.46, 5.27], [12.7, 3.26, 9.98], [1.45, 4.52, 9.81], [11.03, 6.83, 14.72], [6.98, 3.51, 9.33], [11.82, 6.28, 6.78], [11.3, 10.6, 0.15]], "Te": [[1.86, 14.83, 3.8], [10.13, 2.32, 6.83], [11.08, 12.85, 6.42], [10.43, 9.22, 8.44], [12.64, 1.69, 7.92], [3.36, 4.13, 14.69], [14.91, 2.35, 1.25], [6.67, 8.87, 9.94], [0.32, 2.33, 12.78], [9.21, 5.45, 11.91], [6.04, 11.96, 2.39], [8.11, 9.07, 13.19], [6.31, 2.58, 13.35], [2.22, 10.35, 3.44], [3.53, 10.48, 13.83], [8.81, 1.37, 2.07], [0.25, 12.94, 6.48], [14.72, 12.81, 12.88], [1.99, 10.77, 9.5], [10.54, 5.08, 3.03], [1.9, 2.23, 6.87], [2.74, 6.82, 6.55], [4.16, 12.65, 6.08], [11.37, 3.28, 13.86], [4.82, 5.34, 7.78], [4.11, 12.32, 10.34], [7.15, 13.67, 14.1], [3.53, 14.37, 13.43], [11.57, 14.52, 14.7], [1.71, 6.22, 0.6], [14.13, 12.33, 2.11], [5.27, 6.45, 3.49], [4.97, 0.99, 3.47], [7.73, 12.86, 8.78], [4.72, 8.35, 0.21], [9.55, 0.8, 10.88], [12.37, 0.52, 4.41], [14.58, 8.87, 0.14]]}}, "density": {"method": "The volume that VASP's r²SCAN+rVV10 gave after the learned potential's quench.", "known_error": "It was about 4% under the measured density in 32 chalcogenide glasses and films.", "g_per_cm3": 5.2}, "thermal_conductivity": {"method": "Calculated by the harmonic theory of Allen and Feldman, in r²SCAN+rVV10 without spin, by our plane-wave PAW DFT code. That relaxed the cell's atoms again at its volume, to 0.003 eV/Å, and found its force constants by perturbation theory, at 300 eV and Γ. They were interpolated to 4×4×4 wavevectors, with the long-ranged forces of the Born charges. A mode's diffusivity sums its couplings to the others by the heat flux, and we gave that sum's delta function a Gaussian's standard deviation of 0.31 meV, which is four spacings of the lower half of the modes. The modes have Bose–Einstein statistics, and the structure is frozen at every temperature. Anharmonicity, the long free paths of sound waves, any electrons' heat and a film's interfaces are left out.", "known_error": "It usually reads low, and it failed its check on changes. For about 35 chalcogenide glasses and films at room temperature, it gave a median of about 0.75 of the measured value, and 0.6 to 1.15 for eight in ten. Most bulk selenides read about 0.7, as did Ge₂Sb₂Te₅, the best-measured film, while one laboratory's films and two Te-rich glasses mostly read high. It followed the changes among bulk Ge–Ga–Se glasses, but among like tellurides it did worse than assuming none. Other temperatures are unchecked, and many such glasses soften or crystallise below 600 K.", "cautions": ["Some of these results are doubtful; see the notes after them."], "at_300_k_w_per_m_k": 0.139, "along_x_y_and_z_at_300_k_w_per_m_k": [0.147, 0.117, 0.152], "by_temperature_w_per_m_k": {"100 K": 0.129, "150 K": 0.135, "200 K": 0.137, "250 K": 0.138, "300 K": 0.139, "400 K": 0.139, "500 K": 0.14, "600 K": 0.14}, "notes_on_the_results": {"cautions": ["In this cell, some interpolated modes away from Γ are imaginary, and are left out."]}}, "dielectric_response": {"method": "Perturbation theory in r²SCAN+rVV10 by our DFT code, on one shifted k-point, with the ions' part from the harmonic modes at Γ. One soft mode can dominate that part in a cell.", "known_error": "These weren't checked against measurements, and defect levels in a quenched cell's gap can inflate them. In 99 chalcogenide cells the electronic constant was a median 6% above that of a method in VASP, and the static one 9%. In this cell, the program warned that the k-points may be too few for this response.", "electronic_dielectric_constant": 12.5, "static_dielectric_constant": 28.1, "mean_born_charges_e": {"Ge": 2.44, "Sb": 3.11, "Se": -1.8, "Te": -1.27}}, "run_times": ["r²SCAN+rVV10 relaxation, perturbation theory with a field and Allen–Feldman sums in our DFT code (102 atoms): 3,257 s on 16 vCPUs (AMD EPYC)."]}